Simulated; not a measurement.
{"formula": "MgNi3Si2", "space_group": "P6_3/mmc", "property": "plasma frequency and Fermi velocity", "method": {"name": "r²SCAN", "program": "The DFT code and BoltzTraP2 26.3.1", "known_error": "In our tests on 28 metals, its plasma frequencies missed the measured ones by 13% in the median and were mostly too high, most of all in the magnets Fe and FeSn, at 1.7 and 2.6 times the measured."}, "notes": ["BoltzTraP2 interpolated the bands from 756 irreducible k-points. The sums over the Fermi surface are at 300 K, without spin–orbit coupling. The plasma frequency is Drude's, unscreened. All electrons are taken to have one mean free path λ, which isn't calculated. Correlations that make electrons heavier are left out."], "structure": {"cell": {"a": 3.904, "c": 11.132}, "sites": [["Mg", "2b", 0, 0, 0.25], ["Ni", "2a", 0, 0, 0], ["Ni", "4f", "1/3", "2/3", 0.12], ["Si", "4f", "1/3", "2/3", 0.5885]], "relaxed_in": "r²SCAN", "starting_structure": "a calculated one from the Alexandria database"}, "values": {"plasma_frequency_eV": 5.55, "rms_fermi_velocity_1e5_m_per_s": 5.9, "resistivity_times_mean_free_path_1e-16_ohm_m2": 10.5, "lowest_plasma_frequency_eV": 4.33, "highest_plasma_frequency_eV": 6.06, "resistivity_times_mean_free_path_along_best_axis_1e-16_ohm_m2": 9.26, "resistivity_times_mean_free_path_along_worst_axis_1e-16_ohm_m2": 14.4}, "ground_state": {"method": "r²SCAN", "program": "dft", "energy_above_hull_meV_per_atom": 24, "magnetic_order": "none"}, "notes_on_the_results": {"notes": ["The plasma frequency is 6.06 eV in the ab plane and 4.33 along c, with a root mean square of 5.55. On their own k-mesh, these sums have 0.41 states per eV and atom at the Fermi level.", "The resistivity times λ is 9.26 × 10⁻¹⁶ Ω m² in the ab plane and 14.4 along c, with a harmonic mean of 10.5."]}, "run_times": {"this_property": ["r²SCAN single point with band energies (12 atoms, 400 k-points, bands at 57 k-points): 13 s on 4 vCPUs (AMD EPYC).", "r²SCAN single point with band energies, 6 runs (12 atoms, 400 k-points): from 10 s (bands at 305 k-points) to 16 s (bands at 756 k-points) on 16 vCPUs (AMD EPYC), summing to 84 s.", "BoltzTraP2, band interpolation and Boltzmann transport, 4 runs (12 atoms, 9 bands): from 12 s (305 irreducible k-points) to 15 s (756 irreducible k-points) on 4 vCPUs (AMD EPYC), summing to 55 s.", "Together these used 27 vCPU-minutes."]}}